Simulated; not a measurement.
{"formula": "LaSe2", "space_group": "P2_1/c", "property": "quasiparticle band gap", "method": {"name": "G₀W₀ from r²SCAN, without phonons or spin–orbit coupling, but for the values that name the coupling", "program": "dft", "known_error": "In our tests on 44 semiconductors without heavy atoms, none an oxide, G₀W₀ from r²SCAN missed the measured band gap by 0.15 eV on average, and was more often too wide."}, "notes": ["For the gap with spin–orbit coupling, each band edge is moved as the coupling moves it in r²SCAN.", "The DFT code gives the quasiparticle levels, and our own scripts extrapolate them in plane waves and k-points and interpolate them onto a denser mesh of k-points.", "Coordinates of k are in the reciprocal axes of the conventional cell."], "structure": {"cell": {"a": 8.585, "b": 4.262, "c": 8.516, "beta": 90.16}, "sites": [["La", "4e", 0.2236, 0.2211, 0.3727], ["Se", "4e", 0.1344, 0.7418, 0.1253], ["Se", "4e", 0.4978, 0.6762, 0.384]], "relaxed_in": "r²SCAN+rVV10", "starting_structure": "a calculated one from the Materials Project"}, "values": {"band_gap_eV": 0.84, "gap_type": "indirect", "valence_top_at": "zone-boundary point k = (0.5, 0.5, −0.5)", "conduction_bottom_at": "Γ", "least_direct_gap_eV": 1.48, "least_direct_gap_at": "Γ", "numerical_error_eV": 0.06, "quasiparticle_weight_at_valence_top": 0.76, "quasiparticle_weight_at_conduction_bottom": 0.79, "gap_between_the_same_states_in_r²SCAN_eV": 0.48, "gap_between_the_same_states_with_bare_exchange_eV": 5.4, "band_gap_with_spin_orbit_eV": 0.83, "least_direct_gap_with_spin_orbit_eV": 1.46}, "measured": ["Measured on LaSe2 (P21/c): band gap 1.06 eV (film, optical transmission)."], "ground_state": {"method": "r²SCAN+rVV10", "program": "dft", "energy_above_hull_meV_per_atom": 0, "band_gap_eV": 0.44, "magnetic_order": "none"}, "notes_on_the_results": {"notes": ["G₀W₀ starts from r²SCAN without rVV10, whose gap on this structure is 0.48 eV.", "On 36 k-points, with the screening and the empty bands cut off at 100 eV, G₀W₀'s gap is an unconverged 0.59 eV. Extrapolating the mesh, from 18 and 36 points, changes that by −0.01 eV. Extrapolating the basis, by runs with harder PAW files and cutoffs of up to 260 eV on a coarser mesh, and by a remainder that is fitted to higher cutoffs in small cells, changes it by +0.27 eV. The numerical error is about ±0.06 eV, mostly from the basis.", "Spin–orbit coupling changes r²SCAN's gap by under 0.02 eV."]}, "run_times": {"this_property": ["G₀W₀@r²SCAN quasiparticle energies with their ground state, 2 runs (12 atoms): 23 s (18 k-points, 794 bands, 100 eV screening cutoff) and 45 s (2 k-points, 3,052 bands, 260 eV screening cutoff) on 16 vCPUs (AMD EPYC).", "G₀W₀@r²SCAN quasiparticle energies with their ground state (12 atoms, 36 k-points, 794 bands, 100 eV screening cutoff): 95 s on 60 vCPUs (Intel Xeon).", "G₀W₀@r²SCAN quasiparticle energies with their ground state, 3 runs (12 atoms, 2 k-points): from 21 s (794 bands, 100 eV screening cutoff) to 3.7 min (1,586 bands, 165 eV screening cutoff) on 4 vCPUs (Intel Xeon), summing to 5.2 min.", "r²SCAN+rVV10 single point with band energies (12 atoms, 72 k-points, bands at 15 k-points): 6 s on 16 vCPUs (AMD EPYC).", "r²SCAN single point, 2 runs (12 atoms): 10 s (36 k-points) and 18 s (108 k-points) on 4 vCPUs (AMD EPYC).", "r²SCAN single point with band energies (12 atoms, 72 k-points, bands at 147 k-points): 20 s on 16 vCPUs (AMD EPYC).", "r²SCAN single point with band energies, 2 runs (12 atoms, 72 k-points): 17 s (bands at 15 k-points) and 19 s (bands at 31 k-points) on 4 vCPUs (AMD EPYC).", "r²SCAN+SOC single point with band energies (12 atoms, 60 k-points, with a search for the band edges over many further k-points): 15 s on 16 vCPUs (AMD EPYC).", "Together these used 2.5 vCPU-hours."]}}